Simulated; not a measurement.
{"formula": "Ba3HoRu2O9", "space_group": "P6_3/mmc", "property": "phonon spectrum", "method": {"name": "harmonic phonons by finite displacements in r²SCAN", "program": "Our DFT code for the forces and phonopy 4.13 for the interpolation, with our own scripts for the force constants and sums", "known_error": "In our tests of r²SCAN on magnetic insulators, mostly with a U, the highest optical frequency at Γ, without any longitudinal shift, was typically 1% from the measured one and at worst 35% (17 crystals), and the entropy, which lacks the spins' part, up to 22% too low (4)."}, "notes": ["The force constants are from frozen waves at 4 distinct wavevectors, on a superlattice that is at least 11 Å across.", "The LO–TO splitting is from Born charges and ε∞ found by perturbation theory in our DFT code with PBEsol+U, on the crystal as relaxed in PBEsol+U, with a U of 3.5 eV on Ru, so the longitudinal modes and the highest frequency are less sure than the rest.", "The sums over the modes are given whether or not the crystal survives to each temperature, and leave out anharmonicity, thermal expansion and the spins' part.", "The sums also lack the part of the 4f electrons that are held in the core.", "An instability between the calculated wavevectors could be missed, as could a weak one to a uniform strain.", "The Debye temperature is that of a Debye spectrum with the same mean frequency, and can lie far from the usual one, which rests on the sound waves.", "The dispersion's lines are in the reciprocal axes of the conventional cell, and run from Γ up to the wave that doubles the primitive cell. A point with * is interpolated, which is least sure for the lowest branches, and can make a real mode imaginary. At ζ = 0 the longitudinal modes have their shift for that direction.", "Our tests of these vibrations against measurement had no crystal with a partly filled 4f shell in the core.", "The remaining notes are on the crystal's structure and ground state.", "Ho is calculated as trivalent, with its 4f electrons held in the core, so their moment and levels are left out. Its PAW file is pslibrary's, regenerated with an added f projector that was set by agreement with VASP.", "r²SCAN can choose the wrong magnetic order, or give one to a crystal that really has none."], "caution": "The crystal's structure or ground state is in some doubt; see the notes after the results.", "values": {"has_imaginary_modes": false, "highest_frequency_cm-1": 797, "optical_frequencies_at_gamma_cm-1": [54, 54, 60, 64, 64, 67, 73, 77, 77, 83, 87, 92, 92, 103, 103, 104, 104, 106, 106, 108, 109, 111, 111, 119, 129, 129, 145, 146, 151, 170, 170, 177, 177, 182, 182, 186, 192, 202, 202, 239, 250, 256, 256, 257, 257, 282, 282, 286, 286, 288, 298, 321, 321, 325, 328, 328, 351, 351, 351, 351, 359, 394, 400, 400, 401, 401, 403, 462, 502, 522, 522, 522, 522, 585, 585, 595, 597, 604, 604, 604, 604, 622, 622, 633, 726, 790, 797], "frequencies_at_zone_boundary_cm-1": {"A": [31, 31, 31, 31, 58, 58, 72, 72, 72, 72, 83, 83, 84, 84, 91, 91, 100, 100, 100, 100, 104, 104, 104, 104, 119, 119, 119, 119, 119, 119, 173, 173, 173, 173, 174, 174, 194, 194, 195, 195, 195, 195, 246, 246, 256, 256, 256, 256, 284, 284, 284, 284, 294, 294, 325, 325, 325, 325, 351, 351, 351, 351, 357, 357, 398, 398, 400, 400, 400, 400, 501, 501, 522, 522, 522, 522, 591, 591, 591, 591, 596, 596, 616, 616, 616, 616, 720, 720, 794, 794], "M": [58, 63, 64, 66, 71, 75, 80, 86, 86, 87, 88, 88, 88, 90, 93, 102, 104, 104, 106, 110, 113, 123, 125, 126, 127, 139, 144, 149, 156, 158, 166, 175, 178, 182, 184, 185, 194, 200, 206, 213, 217, 230, 250, 257, 257, 258, 261, 268, 268, 277, 285, 285, 304, 307, 310, 316, 325, 332, 338, 338, 349, 359, 375, 385, 388, 394, 400, 401, 410, 424, 445, 457, 522, 523, 546, 548, 581, 583, 586, 588, 602, 603, 615, 623, 633, 647, 721, 722, 762, 779], "L": [61, 61, 65, 65, 73, 73, 83, 83, 86, 86, 87, 87, 92, 92, 96, 96, 101, 101, 109, 109, 117, 117, 124, 124, 137, 137, 154, 154, 161, 161, 169, 169, 174, 174, 182, 182, 183, 183, 222, 222, 230, 230, 246, 246, 250, 250, 272, 272, 276, 276, 284, 284, 307, 307, 312, 312, 326, 326, 338, 338, 357, 357, 377, 377, 390, 390, 401, 401, 418, 418, 452, 452, 522, 522, 547, 547, 583, 583, 588, 588, 601, 601, 617, 617, 640, 640, 720, 720, 772, 772]}, "dispersion_cm-1": {"(ζ, 0, 0)": {"ζ = 0": [0, 0, 0, 54, 54, 60, 64, 64, 67, 73, 77, 77, 83, 87, 92, 93, 103, 103, 104, 104, 105, 105, 108, 109, 111, 119, 129, 129, 130, 145, 146, 151, 170, 170, 177, 182, 182, 186, 192, 192, 202, 230, 239, 250, 256, 256, 257, 257, 282, 286, 286, 288, 298, 299, 321, 321, 325, 328, 328, 351, 351, 351, 359, 359, 393, 400, 400, 401, 401, 403, 462, 502, 522, 522, 522, 544, 585, 585, 595, 597, 604, 604, 604, 622, 622, 633, 703, 726, 790, 797], "ζ = 1/4*": [44, 47, 58, 66, 69, 70, 72, 75, 83, 86, 88, 88, 91, 94, 97, 98, 102, 102, 103, 107, 108, 108, 109, 112, 122, 125, 129, 138, 144, 148, 159, 160, 173, 175, 184, 189, 191, 194, 199, 202, 207, 220, 250, 256, 256, 263, 265, 266, 269, 276, 278, 284, 298, 308, 313, 316, 324, 329, 345, 345, 351, 355, 366, 372, 390, 399, 400, 401, 406, 408, 454, 482, 521, 523, 536, 545, 583, 590, 591, 592, 603, 603, 609, 615, 623, 643, 710, 724, 777, 790], "ζ = 1/2": [58, 63, 64, 66, 71, 75, 80, 86, 86, 87, 88, 88, 88, 90, 93, 102, 104, 104, 106, 110, 113, 123, 125, 126, 127, 139, 144, 149, 156, 158, 166, 175, 178, 182, 184, 185, 194, 200, 206, 213, 217, 230, 250, 257, 257, 258, 261, 268, 268, 277, 285, 285, 304, 307, 310, 316, 325, 332, 338, 338, 349, 359, 375, 385, 388, 394, 400, 401, 410, 424, 445, 457, 522, 523, 546, 548, 581, 583, 586, 588, 602, 603, 615, 623, 633, 647, 721, 722, 762, 779]}, "(ζ, ζ, 0)": {"ζ = 0": [0, 0, 0, 54, 54, 60, 64, 64, 67, 73, 77, 77, 83, 87, 92, 93, 103, 103, 104, 104, 105, 105, 108, 109, 111, 119, 129, 129, 130, 145, 146, 151, 170, 170, 177, 182, 182, 186, 192, 192, 202, 230, 239, 250, 256, 256, 257, 257, 282, 286, 286, 288, 298, 299, 321, 321, 325, 328, 328, 351, 351, 351, 359, 359, 393, 400, 400, 401, 401, 403, 462, 502, 522, 522, 522, 544, 585, 585, 595, 597, 604, 604, 604, 622, 622, 633, 703, 726, 790, 797], "ζ = 1/3*": [62, 62, 64, 64, 69, 69, 81, 87, 87, 88, 89, 91, 97, 97, 99, 104, 104, 106, 106, 110, 114, 124, 141, 141, 146, 146, 149, 149, 155, 165, 165, 166, 168, 172, 172, 172, 202, 205, 205, 229, 229, 233, 245, 248, 248, 258, 258, 270, 272, 288, 289, 289, 308, 308, 308, 314, 326, 326, 340, 340, 355, 355, 382, 382, 383, 385, 398, 406, 421, 421, 444, 444, 525, 526, 545, 545, 586, 586, 588, 592, 592, 610, 610, 616, 644, 644, 724, 724, 756, 772], "ζ = 1/2": [58, 63, 64, 66, 71, 75, 80, 86, 86, 87, 88, 88, 88, 90, 93, 102, 104, 104, 106, 110, 113, 123, 125, 126, 127, 139, 144, 149, 156, 158, 166, 175, 178, 182, 184, 185, 194, 200, 206, 213, 217, 230, 250, 257, 257, 258, 261, 268, 268, 277, 285, 285, 304, 307, 310, 316, 325, 332, 338, 338, 349, 359, 375, 385, 388, 394, 400, 401, 410, 424, 445, 457, 522, 523, 546, 548, 581, 583, 586, 588, 602, 603, 615, 623, 633, 647, 721, 722, 762, 779]}, "(0, 0, ζ)": {"ζ = 0": [0, 0, 0, 54, 54, 60, 64, 64, 67, 77, 77, 83, 83, 87, 92, 92, 103, 103, 104, 104, 105, 105, 108, 111, 111, 116, 119, 129, 129, 145, 146, 151, 170, 170, 177, 177, 182, 182, 192, 202, 202, 216, 239, 250, 256, 256, 257, 257, 282, 282, 286, 286, 288, 298, 321, 321, 328, 328, 351, 351, 351, 351, 353, 359, 393, 400, 400, 401, 401, 403, 477, 502, 522, 522, 522, 522, 585, 585, 595, 597, 604, 604, 604, 604, 622, 622, 726, 749, 790, 797], "ζ = 1/4*": [15, 15, 32, 46, 46, 66, 67, 68, 68, 75, 75, 82, 85, 86, 95, 95, 102, 102, 104, 104, 104, 105, 105, 105, 113, 113, 117, 126, 126, 127, 157, 171, 171, 173, 176, 176, 187, 187, 187, 200, 200, 210, 241, 249, 256, 256, 256, 256, 282, 282, 286, 286, 290, 297, 322, 322, 327, 327, 351, 351, 351, 351, 355, 358, 395, 400, 400, 401, 401, 401, 487, 504, 522, 522, 522, 522, 586, 586, 595, 596, 597, 597, 611, 611, 620, 620, 721, 736, 792, 796], "ζ = 1/2": [31, 31, 31, 31, 58, 58, 72, 72, 72, 72, 83, 83, 84, 84, 91, 91, 100, 100, 100, 100, 104, 104, 104, 104, 119, 119, 119, 119, 119, 119, 173, 173, 173, 173, 174, 174, 194, 194, 195, 195, 195, 195, 246, 246, 256, 256, 256, 256, 284, 284, 284, 284, 294, 294, 325, 325, 325, 325, 351, 351, 351, 351, 357, 357, 398, 398, 400, 400, 400, 400, 501, 501, 522, 522, 522, 522, 591, 591, 591, 591, 596, 596, 616, 616, 616, 616, 720, 720, 794, 794]}}, "density_of_states": {"bin_width_cm-1": 40, "percent_of_modes": [0, 8, 17, 8, 9, 4, 9, 7, 7, 4, 4, 2, 0, 4, 5, 5, 1, 1, 1, 2]}, "mean_frequency_cm-1": 294, "mean_frequency_by_element_cm-1": {"Ba": 91, "Ho": 152, "Ru": 268, "O": 383}, "debye_temperature_of_the_mean_frequency_K": 564, "widest_gap_cm-1": 56, "branch_groups": [{"branches": 70, "range_cm-1": [0, 424], "kinetic_energy_percent": {"O": 51, "Ba": 26, "Ru": 15}}, {"branches": 2, "range_cm-1": [439, 504], "kinetic_energy_percent": {"O": 82, "Ru": 17}}, {"branches": 4, "range_cm-1": [521, 548], "kinetic_energy_percent": {"O": 86, "Ru": 14}}, {"branches": 10, "range_cm-1": [581, 647], "kinetic_energy_percent": {"O": 94}}, {"branches": 2, "range_cm-1": [703, 749], "kinetic_energy_percent": {"O": 95}}, {"branches": 2, "range_cm-1": [756, 797], "kinetic_energy_percent": {"O": 95}}], "zero_point_energy_meV_per_atom": 54.7, "vibrational_free_energy_meV_per_atom": {"50 K": 54, "100 K": 52, "200 K": 38, "298 K": 17, "600 K": -88, "1000 K": -284}, "vibrational_entropy_J_per_K_mol_atoms": {"50 K": 2.5, "100 K": 7.8, "200 K": 17.5, "298 K": 25.0, "600 K": 40.6, "1000 K": 52.9}, "isochoric_heat_capacity_J_per_K_mol_atoms": {"50 K": 5.0, "100 K": 10.7, "200 K": 17.3, "298 K": 20.4, "600 K": 23.6, "1000 K": 24.4}, "isochoric_specific_heat_at_298_K_J_per_g_K": 0.332, "mean_on_site_force_constant_N_per_m": {"Ba": 78, "Ho": 266, "Ru": 561, "O": 171}, "rms_displacement_along_one_axis_at_298_K_Å": {"Ba": 0.091, "Ho": 0.06, "Ru": 0.057, "O": 0.095}, "rms_displacement_along_one_axis_at_0_K_Å": {"Ba": 0.038, "Ho": 0.028, "Ru": 0.03, "O": 0.061}, "rms_displacement_by_axis_at_298_K_Å": {"Ba": {"c": 0.099, "perpendicular to c": 0.087}, "Ho": {"c": 0.058, "perpendicular to c": 0.061}, "Ru": {"c": 0.056, "perpendicular to c": 0.058}, "O": {"c": 0.093, "perpendicular to c": 0.096}}}, "structure": {"cell": {"a": 5.903, "c": 14.422}, "sites": [["Ba", "2b", 0, 0, 0.25], ["Ba", "4f", "1/3", "2/3", 0.0974], ["Ho", "2a", 0, 0, 0], ["Ru", "4f", "1/3", "2/3", 0.6615], ["O", "6h", 0.5111, 0.0222, 0.25], ["O", "12k", 0.1754, 0.3508, 0.5881]], "relaxed_in": "r²SCAN", "starting_structure": "a measured one from the Crystallography Open Database"}, "ground_state": {"method": "r²SCAN", "program": "our DFT code", "energy_above_hull_meV_per_atom": 0, "magnetic_order_without_4f_moments": "antiferromagnetic"}, "notes_on_the_results": {"notes": ["The optical frequencies at Γ are without the shift of the longitudinal modes, which takes none above the highest.", "The zone's boundary is listed only where a wave doubles the cell. The softest mode there has 44% of its kinetic energy on Ba, 19% on Ho, 19% on Ru and 18% on O, and moves the atoms mostly perpendicular to c. O moves furthest.", "The forces are those of its calculated antiferromagnetic order at 0 K.", "The remaining notes are on the crystal's structure and ground state.", "Without a U, the gap in r²SCAN of a compound with moments on an open d shell can be several times too narrow.", "The ground state leaves out spin–orbit coupling, which is strong on Ru, and can change or remove the moments, and with them the order and any gap."]}, "run_times": {"this_property": ["Our DFT code, r²SCAN single point, 50 runs (spin-polarised): from 57 s (30 atoms, 192 k-points) to 9.3 min (60 atoms, 96 k-points) on 16 vCPUs, summing to 3.4 h.", "Our DFT code, PBEsol+U single point (30 atoms, 32 k-points, spin-polarised): 44 s on 4 vCPUs (AMD EPYC).", "Our DFT code, PBEsol+U single point, 2 runs (30 atoms, spin-polarised): 28 s (147 k-points) and 43 s (192 k-points) on 16 vCPUs (AMD EPYC).", "Our DFT code, PBEsol+U relaxation (30 atoms, 50 k-points, spin-polarised, 7 steps): 2.1 min on 16 vCPUs (AMD EPYC).", "Our DFT code, PBEsol+U single point with band energies, 2 runs (30 atoms, 147 k-points, spin-polarised): 61 s (bands at 32 k-points) and 69 s (bands at 47 k-points) on 16 vCPUs (AMD EPYC).", "Our DFT code, PBEsol+U DFPT permittivity and Born charges with their ground state (30 atoms, 81 k-points, 384-point k-mesh for the field's response in a reduced basis, spin-polarised): 7.0 min on 32 vCPUs (AMD EPYC).", "phonopy, phonon spectrum and thermal properties from given force constants (30 atoms): 5 s on 4 vCPUs (AMD EPYC).", "phonopy, phonon density of states from given force constants (30 atoms): 2 s on 4 vCPUs (AMD EPYC).", "phonopy, phonon dispersion from given force constants (30 atoms): 2 s on 4 vCPUs (AMD EPYC).", "Together these used 60 vCPU-hours."]}}